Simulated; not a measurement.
{"formula": "Ba3CrO5", "space_group": "I4/mcm", "property": "Raman spectrum", "method": {"name": "harmonic modes at Γ, from force constants by displacements in r²SCAN+U, and Raman tensors by perturbation theory in PBEsol, with Placzek's formula for a powder's areas at 532 nm and 300 K, off resonance", "program": "The DFT code, with our own scripts for the modes, their symmetries and their areas", "known_error": "In our tests on 11 magnets with a gap, ten of them with a U, half of 62 measured Raman lines were met within 1.2%, and nine in ten within 3.8%."}, "notes": ["Strongest means of largest area. Widths aren't calculated, and a narrow line may stand taller.", "At third order the DFT code takes a magnet only in a GGA without a U, whose gap is usually far too narrow, and the response may then be several times too large. So the lines' areas, the permittivity and any longitudinal frequency are unsettled, and nothing that rests on them counts as a value.", "Only a few kinds of bond are examined in naming a mode's motion, so it may also stretch others.", "Scattering by magnons is left out.", "Wavevectors q are in the reciprocal axes of the conventional cell.", "The remaining notes are on the crystal's structure and ground state.", "In our tests on oxides, the gap in r²SCAN with a U missed measured ones by 0.5 eV on average, and was about as often too wide as too narrow.", "r²SCAN+U can choose the wrong magnetic order, or give one to a crystal that really has none."], "caution": "Some of these results are doubtful; see the notes after them.", "structure": {"cell": {"a": 7.285, "c": 11.723}, "sites": [["Ba", "4a", 0, 0, 0.25], ["Ba", "8h", 0.18, 0.68, 0], ["Cr", "4b", 0, 0.5, 0.25], ["O", "4c", 0, 0, 0], ["O", "16l", 0.1357, 0.6357, 0.3424]], "relaxed_in": "r²SCAN+U (U = 1 eV on Cr)", "starting_structure": "a calculated one from the Materials Project"}, "values": {"lines_allowed_by_symmetry": 15, "strongest_line_cm-1": null, "strongest_line_percent_of_area": null, "strongest_line_efficiency_1e-9_per_cm_per_sr": null, "total_efficiency_1e-9_per_cm_per_sr": null, "lines": [{"frequency_cm-1": 55, "symmetry": "Eg", "area_percent_of_strongest": null, "kinetic_energy_and_motion": "Ba 95%"}, {"frequency_cm-1": 69, "symmetry": "B1g", "area_percent_of_strongest": null, "kinetic_energy_and_motion": "Ba 100%"}, {"frequency_cm-1": 84, "symmetry": "Eg", "area_percent_of_strongest": null, "kinetic_energy_and_motion": "Ba 68%, Cr 18%"}, {"frequency_cm-1": 107, "symmetry": "A1g", "area_percent_of_strongest": null, "kinetic_energy_and_motion": "Ba 100%"}, {"frequency_cm-1": 122, "symmetry": "B2g", "area_percent_of_strongest": null, "kinetic_energy_and_motion": "Ba 79%"}, {"frequency_cm-1": 131, "symmetry": "Eg", "area_percent_of_strongest": null, "kinetic_energy_and_motion": "O 57%, Ba 31%"}, {"frequency_cm-1": 178, "symmetry": "Eg", "area_percent_of_strongest": null, "kinetic_energy_and_motion": "O 83%, Cr 16%; turns CrO₄ groups"}, {"frequency_cm-1": 186, "symmetry": "B2g", "area_percent_of_strongest": null, "kinetic_energy_and_motion": "O 60%, Cr 23%, Ba 17%; shifts CrO₄ groups"}, {"frequency_cm-1": 240, "symmetry": "B1g", "area_percent_of_strongest": null, "kinetic_energy_and_motion": "O 100%; bends CrO₄ groups"}, {"frequency_cm-1": 306, "symmetry": "Eg", "area_percent_of_strongest": null, "kinetic_energy_and_motion": "O 72%, Cr 24%; bends CrO₄ groups"}, {"frequency_cm-1": 336, "symmetry": "B2g", "area_percent_of_strongest": null, "kinetic_energy_and_motion": "O 59%, Cr 36%; bends CrO₄ groups"}, {"frequency_cm-1": 343, "symmetry": "A1g", "area_percent_of_strongest": null, "kinetic_energy_and_motion": "O 100%; bends CrO₄ groups"}, {"frequency_cm-1": 682, "symmetry": "B2g", "area_percent_of_strongest": null, "kinetic_energy_and_motion": "O 74%, Cr 26%; stretches Cr–O antisymmetrically"}, {"frequency_cm-1": 684, "symmetry": "Eg", "area_percent_of_strongest": null, "kinetic_energy_and_motion": "O 71%, Cr 29%; stretches Cr–O antisymmetrically"}, {"frequency_cm-1": 762, "symmetry": "A1g", "area_percent_of_strongest": null, "kinetic_energy_and_motion": "O 100%; stretches Cr–O symmetrically"}], "optical_modes_by_where_symmetry_allows_them": {"Raman": "3A1g + 2B1g + 4B2g + 6Eg", "infrared": "5A2u + 8Eu", "neither Raman nor infrared": "2A1u + 3A2g + 3B1u + B2u"}, "mean_electronic_permittivity_in_PBEsol": null}, "ground_state": {"method": "r²SCAN+U", "program": "dft", "energy_above_hull_meV_per_atom": 0, "magnetic_order": "antiferromagnetic"}, "notes_on_the_results": {"notes": ["Those differ slightly, which adds to the error of any difference between the runs, and can by itself fail a check.", "By the unsettled areas, the line of largest area, at 343 cm⁻¹ and of symmetry A1g, has an efficiency of 6433 × 10⁻⁹ per cm and steradian, and 46% of the area of all the lines. Together, they have 13911 × 10⁻⁹ per cm and steradian.", "The line at 762 cm⁻¹ is 84% as strong as the strongest, so a small error could make them change places.", "In the vibration at 343 cm⁻¹, with the largest move of an atom taken as 0.1 Å, the first-order changes of length include −0.05 to +0.08 Å for Ba–O (2.65 to 3.03 Å long, and changing most at 2.97).", "For the three strongest lines by the unsettled areas, the sites with at least 15% of the kinetic energy are: O2 (100%) in the A1g line at 343 cm⁻¹; O2 (100%) in the A1g line at 762 cm⁻¹; Ba2 (100%) in the A1g line at 107 cm⁻¹. An element's sites are numbered in the structure's order.", "With a least direct gap of only 0.56 eV in PBEsol, the Raman strengths are rough, and in our test a gap of 1.2 eV gave ZnO the wrong strongest line. They grow fast as a gap narrows, so any error in the gap shows in them, and a laser of 2.33 eV that is near the real gap, or above it, gives other strengths, by resonance.", "The lowest frequency is too near zero to tell whether the crystal would distort, since for such a vibration a real one under 60 cm⁻¹ can't be told from an imaginary one.", "An imaginary mode, A2u at 39i cm⁻¹, isn't Raman-active, and so isn't among the lines.", "Its harmonic spectrum, by frozen waves, has a mode of 76i cm⁻¹ at the zone-boundary point q = (0, 0, 1), so the crystal may distort at 0 K, and all of this is for the undistorted structure."]}, "run_times": {"this_property": ["r²SCAN+U finite-difference Γ-point phonons with their ground state (18 atoms, 75 k-points, spin-polarised): 4.2 min on 16 vCPUs (AMD EPYC).", "PBEsol single point (18 atoms, 32 k-points, spin-polarised): 15 s on 4 vCPUs (AMD EPYC).", "PBEsol DFPT Raman tensors and χ⁽²⁾ with their ground state (18 atoms, 4×4×4 k-mesh, 6×6×6 k-mesh for the field's response in a reduced basis, spin-polarised): 23 min on 16 vCPUs (AMD EPYC).", "PBEsol single point, 2 runs (18 atoms, spin-polarised): 25 s (32 k-points) and 61 s (5×5×5 k-mesh) on 4 vCPUs (AMD EPYC).", "PBEsol single point with band energies (18 atoms, 5×5×5 k-mesh, bands at 63 k-points, spin-polarised): 34 s on 16 vCPUs (AMD EPYC).", "PBEsol single point with band energies (18 atoms, 5×5×5 k-mesh, bands at 10 k-points, spin-polarised): 72 s on 4 vCPUs (AMD EPYC).", "Together these used 7.7 vCPU-hours."]}}